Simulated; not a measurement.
{"formula": "MnSbO4", "space_group": "Cmmm", "property": "electric field gradients and quadrupole couplings", "method": {"name": "r²SCAN+U (U = 1.7 eV on Mn)", "program": "dft", "known_error": "In our tests on 74 crystals, none a known magnet or with a U, 83 quadrupole couplings lay typically 10% from the measured ones, but small ones can be far off, and in four salts with nearly degenerate d orbitals Fe's Mössbauer splittings were mostly 1.6 to 3 times too large."}, "notes": ["The gradients are for atoms at rest. Vzz is the tensor's principal value of largest size. A coupling is the size of eQVzz/h, for the isotope's tabulated quadrupole moment Q (Stone, IAEA, INDC(NDS)-0833, 2021). A site's number counts its element's sites in the structure's order.", "Spin–orbit coupling is left out, which can move the gradients at and beside Sb. In our tests it moved some heavy elements' by next to nothing, and Bi's in Bi₂Se₃ by over half.", "The gradients are those of the magnetic state, whose order, uneven filling of the orbitals or slight distortion can give a site a gradient or an asymmetry that the structure's symmetry forbids. Where it makes a site's atoms differ, the largest is given. An NQR line leaves out the hyperfine field of that order, which would split it.", "The remaining notes are on the crystal's structure and ground state.", "In our tests on oxides, the gap in r²SCAN with a U missed measured ones by 0.5 eV on average, and was about as often too wide as too narrow.", "r²SCAN+U can choose the wrong magnetic order, or give one to a crystal that really has none."], "caution": "The crystal's structure or ground state is in some doubt; see the notes after the results.", "values": {"sites": {"Mn": {"Vzz_1e21_V_per_m2": 4.71, "asymmetry": 0.75, "isotope": "55Mn", "quadrupole_coupling_size_MHz": 37.6, "highest_NQR_line_MHz": 10.4}, "Sb": {"Vzz_1e21_V_per_m2": -7.38, "asymmetry": 0.23, "Vzz_axis": "along c", "isotope": "121Sb", "quadrupole_coupling_size_MHz": 96.8, "highest_NQR_line_MHz": 28.7}, "O1": {"Vzz_1e21_V_per_m2": -10.2, "asymmetry": 0.61, "isotope": "17O", "quadrupole_coupling_size_MHz": 6.29, "highest_NQR_line_MHz": 1.78}, "O2": {"Vzz_1e21_V_per_m2": -11.3, "asymmetry": 0.54, "isotope": "17O", "quadrupole_coupling_size_MHz": 7.0, "highest_NQR_line_MHz": 2.0}}}, "structure": {"cell": {"a": 6.445, "b": 7.066, "c": 3.001}, "sites": [["Mn", "2a", 0, 0, 0], ["Sb", "2c", 0.5, 0, 0.5], ["O", "4h", 0.1906, 0, 0.5], ["O", "4i", 0, 0.3164, 0]], "relaxed_in": "r²SCAN+U (U = 1.7 eV on Mn)", "starting_structure": "a calculated one from the Alexandria database"}, "ground_state": {"method": "r²SCAN+U", "program": "dft", "energy_above_hull_meV_per_atom": 0, "magnetic_order": "antiferromagnetic"}, "notes_on_the_results": {"notes": ["By Löwdin's projections, Sb's p orbital along the axis of Vzz holds 0.58 electrons, and the two across it 0.58 each on average. These counts move charge from anions to cations, so they compare only between sites with like neighbours, and to about 0.03 electron. In our tests an imbalance of under 0.2 electron followed the gradient poorly.", "The remaining notes are on the crystal's structure and ground state.", "The electrons with a U may settle in several states, and this is the lowest that a search found in this cell."]}, "run_times": {"this_property": ["r²SCAN+U single point with electric field gradients (12 atoms, 288 k-points, spin-polarised): 16 s on 16 vCPUs (AMD EPYC).", "r²SCAN+U single point (12 atoms, 288 k-points, spin-polarised): 20 s on 16 vCPUs (AMD EPYC).", "Together these used 9.6 vCPU-minutes."]}}